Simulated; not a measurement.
{"formula": "CaWO4", "space_group": "I4_1/a", "property": "point defect", "of": {"defect": "W vacancy"}, "method": {"name": "HSE06 supercell at one k-point, with the atoms held where r²SCAN left them after a search in PBEsol, and corrected for its size", "program": "VASP 6.6.1, with our DFT code for the band gap and the permittivities, and pydefect 0.10.1 for the correction", "known_error": "This sort of defect wasn't checked systematically, but donors' levels deeper than 0.1 eV were 0.3 eV from measured ones on average, and anion vacancies' 0.5 eV."}, "notes": ["Charges from +4 to −6 were calculated, in a supercell of 60 atoms whose images lie 10.0 Å apart. There, at one mean-value k-point, away from Γ, VASP relaxed 76 defect structures with PBEsol, and then, with r²SCAN, the best at each charge that the defect held. A relaxation stops, often at its first step in the second functional, once it is predicted to gain under 4 meV more in the first or 8 meV in the second, and that gain is counted. One that runs out of steps may have up to 50 meV left. The size correction (after Kumagai and Oba) uses a static permittivity of 9.3 to 10.9 by axis.", "The remaining notes are on the crystal's structure and ground state.", "In a wide-gap oxide of Ti, V, Nb, Ta, Mo or W, the gap in r²SCAN is typically 0 to 15% below the measured edge of absorption, by our tests."], "caution": "Some of these results are doubtful; see the notes after them.", "values": {"stable_charges": null, "transition_levels": null}, "structure": {"origin_choice": 2, "cell": {"a": 5.243, "c": 11.341}, "sites": [["Ca", "4a", 0, 0.25, 0.125], ["W", "4b", 0, 0.25, 0.625], ["O", "16f", 0.1535, 0.0087, 0.711]], "relaxed_in": "r²SCAN", "starting_structure": "a calculated one from the Materials Project"}, "ground_state": {"method": "r²SCAN", "program": "our DFT code", "energy_above_hull_meV_per_atom": 0, "magnetic_order": "none"}, "notes_on_the_results": {"notes": ["VASP then ran HSE06 on eleven of the defect's structures and on the perfect cell, with the atoms held. Those are the states that were stable in r²SCAN or might become so, and the hybrid hasn't tested any other charge. The valence-band top is the perfect cell's highest level, moved by r²SCAN's step from its k-point to the true top, and the gap of 5.7 eV is HSE06's by our DFT code. These values leave out spin–orbit coupling, which narrows the ground state's gap by 0.04 eV.", "Its levels in HSE06 aren't settled, since not every run finished soundly.", "Counting from the valence-band top, the study from r²SCAN's energies, in the same gap, has (+4/+2) unsettled at 0.04 eV; (+2/+1) at 0.53 eV; (+1/−1) at 2.63 eV; (−1/−2) at 3.30 eV; (−2/−3) at 3.57 eV; (−3/−6) at 3.57 eV. Not all of that study's levels are settled.", "These further numbers aren't settled. By HSE06's own states, at +4, +2, +1, 0, −1, −2, −3, −4, −5 and −6, (+4/+1) lies 0.19 eV above the valence-band top, (+1/−1) lies 2.60 eV above the valence-band top, (−1/−2) lies 2.28 eV below the conduction-band bottom, the metastable (−5/−6) lies 2.17 eV below the conduction-band bottom, (−2/−3) lies 2.05 eV below the conduction-band bottom and (−3/−6) lies 2.01 eV below the conduction-band bottom.", "The remaining notes are on the crystal's structure and ground state.", "The crystal's relaxation began in space group C2/c with 12 atoms in the primitive cell, and ended within 0.03 Å of the higher symmetry of space group I4_1/a.", "An estimate puts this formula's other structure higher. It rests on a stored DFT result in our DFT code's r²SCAN+rVV10, shifted by a fit to the scale of our DFT code's r²SCAN. Only the shift depends on a structure that a learned potential relaxed."]}, "run_times": {"this_property": ["Our DFT code, r²SCAN single point, 2 runs (12 atoms): 8 s (60 k-points) and 14 s (245 k-points) on 4 vCPUs (AMD EPYC).", "Our DFT code, HSE06 single point with band energies (12 atoms, 32 k-points, bands at 2 k-points): 32 s on 16 vCPUs (AMD EPYC).", "Our DFT code, r²SCAN single point with band energies (12 atoms, 128 k-points, bands at 4 k-points): 10 s on 4 vCPUs (AMD EPYC).", "Our DFT code, r²SCAN DFPT Γ-point phonons, permittivity and Born charges with their ground state (12 atoms, 60 k-points, further k-points of its own for the field's response): 18 s on 16 vCPUs (AMD EPYC).", "pydefect, finite-size charge corrections, 104 runs: 1 to 3 s each on 4 vCPUs, summing to 3.7 min.", "Its runs, timed or not, include those on the perfect crystal, and the semilocal search for the defect's structures."]}}